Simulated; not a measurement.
{"material": "amorphous SiO₂/largely crystalline HfO₂ with an oxide layer of 75% Lu and 25% La", "family": "dipole layers between amorphous silica and largely crystalline hafnia", "design": {"dopant": "La", "codopant": "Lu", "share": 75}, "added_cations_1e14_per_cm2": {"La": 1.81, "Lu": 5.44}, "method": "Learned potentials made this structure. NEP89 quenched the two films, and PET-MAD relaxed them, and then, with every mass set to 25 u, melted the middle of the stack at 5000 K, held it at 3200 K for 4.5 ps, cooled it to 1400 K in 9 ps and then to 100 K, and relaxed it. r²SCAN at 500 eV (PAW, Γ point, dipole correction) then relaxed it for up to 12 steps, towards 0.12 eV/Å. Atoms tagged 0 stayed where the potentials put them, and those tagged 2 moved as one body. The undoped stacks' and crystalline oxides' values were calculated beforehand in the DFT code, with the same PAW files. A threshold shift is the vacuum step of a blank, which is the same stack with a layer of HfO₂, less this stack's.", "check_against_measurements": "This method missed its check: for six elements, differences between mean shifts were 0.32 V off, where 0.25 was allowed and predicting no change gives 0.44. That supports a large change's direction, and not its size. The other quantities are unchecked. No measured shift was compared for Lu.", "limits": "There is no silicon channel, gate metal or fixed charge, and the layer was put at the interface by hand. The potentials have no explicit long-range electrostatics. PET-MAD's energies favour large dipoles more than r²SCAN's do, so it probably exaggerates differences between layers. The slab's free faces can set its gap. The melt's height is fixed by an assumed volume for each oxide, which the added thickness mostly repeats.", "note": "This is one small glass. Its step scatters from glass to glass by 0.6 to 1.2 V, depending on the layer, so only the mean of many is a prediction. A state's shares are as the DFT code divides it among the atoms, and another division would give other shares.", "zero_of_the_shifts": "The blank only adds HfO₂ to HfO₂, which should shift nothing, yet its vacuum step lies 0.26 ± 0.05 V from that of the stack with no layer, for an unknown cause. So the zero of these shifts is unsure by about that much, and those from the blank were mostly more negative than the measured ones.", "threshold_shift_of_all_cells_V": {"mean": -0.294, "standard_error": 0.073, "cells": 128, "mean_from_the_stack_with_no_layer": -0.029}, "r2SCAN": {"vacuum_step_hafnia_less_silica_eV": -2.294, "slab_gap_eV": 3.41, "highest_filled_state_shares": {"O": 0.88, "Si": 0.02, "Hf": 0.01, "Lu": 0.08, "La": 0.01}, "lowest_empty_state_shares": {"O": 0.4, "Si": 0.0, "Hf": 0.6, "Lu": 0.0, "La": 0.0}, "threshold_shift_V": 0.866, "largest_force_left_eV_per_angstrom": 0.086, "dopants": {"La": {"effective_coordination_number": 5.03, "oxygen_bond_angstrom": 2.463, "share_of_its_oxygens_on_Si": 0.4, "share_of_its_oxygens_on_Hf": 0.5}, "Lu": {"effective_coordination_number": 4.89, "oxygen_bond_angstrom": 2.216, "share_of_its_oxygens_on_Si": 0.75, "share_of_its_oxygens_on_Hf": 0.29}}, "Si_O_Si_bridges": 39, "oxygens_on_one_Si": 20, "O_O_bonds": 0}, "structure_from_the_learned_potentials": {"cell_angstrom": [10.5, 10.5, 29.0], "elements": "O Si Si Si O O O Si O O O Si Si O Si O Si Si Si O Si O O Si O O O Si Si O O O O O Si O O Si O O Si O O O O Si O O Si O O O O Si O Si O O O Si Si O O Si O O O O O O O O O O O O O O O Hf O O O Hf O O O Hf O O Hf O Hf O O O O Hf O O O Hf O O Hf O O Hf Hf Hf O O O Hf O Hf O O O O O Hf Hf Hf Hf O O O Hf Hf O O Hf O O O Hf Hf Hf O Hf O O O O O O Lu O La O Lu La O Lu Lu O O O Lu Lu O O O", "tags": "00111100000110111001000110100110001110100111110011010100111110001101111012212111111212121221211121122221122121122121221212122111122212221121222111111111111111111111", "positions_angstrom": [[3.377, 3.662, 5.806], [4.443, 4.417, 6.79], [7.224, 6.663, 8.946], [4.951, 0.807, 13.97], [7.838, 3.702, 10.939], [3.84, 7.605, 15.55], [4.053, 10.207, 8.254], [3.452, 9.07, 7.252], [10.32, 10.194, 5.619], [0.429, 7.787, 6.903], [9.6, 4.135, 7.117], [3.684, 6.126, 16.265], [3.917, 9.986, 9.937], [0.727, 4.237, 5.162], [7.018, 1.39, 16.022], [3.57, 1.016, 10.356], [9.557, 8.583, 10.067], [1.226, 7.245, 8.251], [0.24, 4.218, 8.236], [2.544, 5.492, 13.255], [5.361, 7.169, 6.734], [0.87, 9.965, 8.074], [9.397, 2.346, 5.129], [6.537, 4.628, 11.229], [0.916, 1.299, 9.812], [4.699, 8.564, 6.348], [9.91, 5.135, 11.964], [9.644, 3.925, 5.53], [10.428, 0.563, 8.749], [0.114, 9.66, 17.705], [9.338, 10.147, 9.513], [4.219, 6.012, 6.667], [7.773, 5.666, 7.762], [6.551, 6.678, 5.742], [2.223, 1.835, 10.635], [5.186, 3.872, 10.72], [10.135, 3.784, 9.654], [0.819, 9.331, 6.574], [0.878, 3.174, 14.007], [2.749, 7.837, 8.089], [1.814, 3.294, 6.009], [6.727, 5.932, 10.27], [4.788, 10.304, 12.729], [2.106, 5.643, 16.317], [10.357, 0.486, 13.638], [3.849, 1.157, 16.586], [6.019, 4.172, 6.397], [0.948, 5.666, 8.347], [5.623, 9.083, 12.069], [5.348, 9.388, 10.472], [9.992, 1.498, 7.496], [8.34, 7.733, 9.44], [1.41, 1.772, 5.598], [3.848, 4.31, 9.899], [2.364, 9.515, 6.123], [7.235, 5.285, 6.252], [2.8, 2.209, 15.986], [2.581, 3.376, 10.437], [0.465, 7.86, 9.576], [9.434, 3.843, 11.139], [0.368, 1.972, 13.08], [4.112, 3.984, 8.314], [5.928, 7.349, 8.262], [10.37, 1.303, 5.915], [9.838, 2.474, 11.944], [1.732, 1.431, 12.187], [1.483, 3.366, 7.607], [4.846, 7.684, 12.496], [2.756, 9.104, 10.751], [6.453, 5.09, 12.757], [3.43, 5.814, 10.223], [8.346, 4.826, 5.136], [5.463, 1.513, 16.582], [3.382, 5.328, 22.054], [10.381, 0.077, 22.051], [7.476, 2.01, 17.751], [6.88, 7.855, 21.864], [5.537, 3.646, 19.554], [4.476, 5.057, 15.363], [3.536, 7.025, 19.523], [5.323, 6.357, 20.241], [1.675, 2.05, 20.129], [7.995, 2.621, 15.511], [10.382, 3.854, 23.44], [4.724, 8.758, 19.316], [8.63, 2.56, 23.811], [2.868, 4.871, 19.073], [1.631, 1.191, 22.333], [3.571, 1.751, 18.292], [5.13, 7.813, 23.819], [3.382, 3.853, 23.436], [1.874, 9.654, 19.997], [5.133, 1.19, 22.334], [8.23, 6.593, 20.24], [1.51, 6.696, 20.15], [6.75, 7.436, 15.522], [3.38, 2.602, 21.85], [8.902, 0.177, 18.151], [4.948, 1.206, 20.288], [1.635, 5.0, 23.87], [3.381, 0.075, 22.048], [8.631, 6.446, 22.351], [1.63, 2.56, 23.804], [3.974, 0.12, 15.128], [8.499, 6.884, 16.544], [8.632, 10.257, 23.867], [10.382, 5.33, 22.058], [7.154, 8.517, 19.854], [10.38, 9.11, 23.446], [3.547, 10.422, 19.37], [4.467, 6.51, 17.676], [5.131, 2.559, 23.806], [10.374, 2.605, 21.852], [1.164, 5.75, 18.116], [5.132, 4.999, 23.869], [0.411, 8.445, 19.384], [10.372, 7.857, 21.865], [8.629, 7.814, 23.826], [10.083, 7.005, 17.988], [6.88, 2.603, 21.851], [7.133, 7.732, 18.053], [8.631, 1.193, 22.336], [8.8, 3.599, 17.055], [5.134, 6.442, 22.347], [6.883, 3.852, 23.439], [8.235, 3.666, 19.662], [9.038, 9.171, 19.698], [3.556, 10.089, 17.347], [6.827, 1.975, 19.649], [3.381, 9.108, 23.443], [6.883, 5.328, 22.056], [1.632, 10.255, 23.864], [10.281, 2.696, 19.734], [5.13, 10.255, 23.865], [1.629, 7.814, 23.818], [8.633, 5.001, 23.871], [6.98, 5.24, 19.453], [3.546, 3.108, 19.726], [6.882, 9.108, 23.445], [10.489, 4.23, 18.442], [1.632, 6.443, 22.348], [6.882, 0.075, 22.051], [3.379, 7.853, 21.862], [8.782, 1.281, 20.176], [7.514, 5.12, 17.528], [9.802, 8.767, 11.656], [9.467, 5.19, 15.881], [3.078, 3.556, 14.385], [1.637, 8.258, 13.545], [1.788, 8.979, 15.879], [2.153, 7.715, 18.037], [5.368, 8.45, 16.955], [0.335, 5.772, 13.866], [7.962, 10.477, 16.313], [8.458, 9.672, 14.117], [2.978, 7.012, 11.817], [7.1, 8.994, 12.68], [6.552, 0.696, 14.481], [4.505, 2.291, 13.629], [1.12, 9.688, 12.169], [5.609, 6.4, 14.042], [9.962, 1.89, 17.904], [9.476, 8.022, 15.164], [6.917, 10.384, 19.036]]}, "structure_after_r2SCAN": {"cell_angstrom": [10.5, 10.5, 29.0], "elements": "O Si Si Si O O O Si O O O Si Si O Si O Si Si Si O Si O O Si O O O Si Si O O O O O Si O O Si O O Si O O O O Si O O Si O O O O Si O Si O O O Si Si O O Si O O O O O O O O O O O O O O O Hf O O O Hf O O O Hf O O Hf O Hf O O O O Hf O O O Hf O O Hf O O Hf Hf Hf O O O Hf O Hf O O O O O Hf Hf Hf Hf O O O Hf Hf O O Hf O O O Hf Hf Hf O Hf O O O O O O Lu O La O Lu La O Lu Lu O O O Lu Lu O O O", "tags": "00111100000110111001000110100110001110100111110011010100111110001101111012212111111212121221211121122221122121122121221212122111122212221121222111111111111111111111", "positions_angstrom": [[3.377, 3.662, 5.806], [4.443, 4.417, 6.79], [7.242, 6.679, 8.92], [5.278, 1.089, 13.662], [7.796, 3.639, 10.922], [4.162, 8.026, 15.173], [4.053, 10.207, 8.254], [3.452, 9.07, 7.252], [10.32, 10.194, 5.619], [0.429, 7.787, 6.903], [9.6, 4.135, 7.117], [3.957, 6.561, 15.892], [3.996, 10.151, 9.883], [0.727, 4.237, 5.162], [7.319, 1.725, 15.673], [3.66, 1.2, 10.242], [9.555, 8.581, 10.079], [1.226, 7.245, 8.251], [0.24, 4.218, 8.236], [2.581, 5.655, 12.963], [5.361, 7.169, 6.734], [0.87, 9.965, 8.074], [9.397, 2.346, 5.129], [6.557, 4.651, 11.205], [0.961, 1.279, 9.809], [4.699, 8.564, 6.348], [9.808, 5.209, 11.823], [9.644, 3.925, 5.53], [10.428, 0.563, 8.749], [0.325, 9.963, 17.422], [9.364, 10.162, 9.558], [4.219, 6.012, 6.667], [7.773, 5.666, 7.762], [6.551, 6.678, 5.742], [2.273, 1.943, 10.551], [5.143, 3.995, 10.74], [10.112, 3.738, 9.625], [0.819, 9.331, 6.574], [1.05, 3.377, 13.871], [2.749, 7.837, 8.089], [1.814, 3.294, 6.009], [6.797, 5.944, 10.25], [5.069, 10.525, 12.487], [2.375, 6.096, 15.96], [10.578, 0.607, 13.608], [4.15, 1.487, 16.236], [6.019, 4.172, 6.397], [0.948, 5.666, 8.347], [5.732, 9.204, 11.856], [5.46, 9.53, 10.285], [9.992, 1.498, 7.496], [8.363, 7.759, 9.392], [1.41, 1.772, 5.598], [3.836, 4.409, 9.858], [2.364, 9.515, 6.123], [7.235, 5.285, 6.252], [3.079, 2.471, 15.579], [2.541, 3.505, 10.382], [0.494, 7.875, 9.617], [9.396, 3.846, 11.099], [0.515, 2.12, 13.04], [4.112, 3.984, 8.314], [5.928, 7.349, 8.262], [10.37, 1.303, 5.915], [9.893, 2.534, 11.95], [1.853, 1.57, 12.119], [1.483, 3.366, 7.607], [4.896, 7.846, 12.251], [2.83, 9.304, 10.671], [6.548, 5.192, 12.707], [3.439, 5.931, 10.056], [8.346, 4.826, 5.136], [5.77, 1.879, 16.263], [3.668, 5.717, 21.68], [10.667, 0.466, 21.677], [7.778, 2.327, 17.408], [7.167, 8.244, 21.49], [5.83, 4.054, 19.202], [4.736, 5.475, 15.0], [3.793, 7.505, 19.15], [5.615, 6.818, 19.865], [2.01, 2.249, 19.776], [8.302, 2.966, 15.205], [10.668, 4.243, 23.065], [4.95, 9.235, 18.988], [8.916, 2.949, 23.437], [3.159, 5.255, 18.706], [1.917, 1.58, 21.959], [3.866, 2.212, 17.905], [5.417, 8.202, 23.445], [3.668, 4.242, 23.062], [2.138, 9.922, 19.678], [5.419, 1.579, 21.959], [8.505, 6.942, 19.887], [1.79, 7.042, 19.814], [7.192, 8.023, 15.175], [3.666, 2.99, 21.476], [9.143, 0.506, 17.838], [5.213, 1.613, 19.918], [1.921, 5.389, 23.496], [3.667, 0.464, 21.674], [8.918, 6.835, 21.977], [1.917, 2.949, 23.43], [4.425, 0.376, 14.888], [8.807, 7.229, 16.343], [8.918, 10.646, 23.493], [10.668, 5.719, 21.684], [7.317, 8.895, 19.496], [10.667, 9.499, 23.072], [3.71, 10.89, 19.04], [4.718, 6.964, 17.316], [5.418, 2.948, 23.431], [10.66, 2.994, 21.478], [1.465, 6.098, 17.771], [5.418, 5.388, 23.495], [0.612, 8.764, 19.121], [10.659, 8.246, 21.49], [8.915, 8.203, 23.452], [10.327, 7.317, 17.762], [7.166, 2.992, 21.477], [7.33, 8.057, 17.733], [8.917, 1.582, 21.962], [9.072, 3.937, 16.785], [5.42, 6.831, 21.973], [7.169, 4.241, 23.065], [8.526, 4.042, 19.163], [9.232, 9.522, 19.392], [3.745, 10.499, 17.054], [7.1, 2.351, 19.273], [3.668, 9.497, 23.068], [7.17, 5.717, 21.682], [1.919, 10.644, 23.49], [10.619, 2.997, 19.345], [5.416, 10.644, 23.491], [1.915, 8.203, 23.444], [8.919, 5.39, 23.497], [7.238, 5.651, 19.052], [3.87, 3.522, 19.35], [7.168, 9.497, 23.071], [10.847, 4.531, 18.117], [1.918, 6.832, 21.973], [7.168, 0.464, 21.677], [3.665, 8.242, 21.488], [9.048, 1.666, 19.824], [7.737, 5.494, 17.13], [9.767, 8.792, 11.68], [9.782, 5.542, 15.676], [3.345, 3.861, 14.027], [1.753, 8.431, 13.269], [1.822, 9.255, 15.536], [2.371, 8.074, 17.7], [5.595, 8.97, 16.553], [0.436, 5.959, 13.582], [8.188, 10.776, 16.02], [8.549, 9.705, 13.938], [3.023, 7.21, 11.601], [7.152, 8.896, 12.527], [6.888, 1.012, 14.133], [4.776, 2.544, 13.303], [1.104, 9.86, 11.958], [6.003, 6.835, 13.744], [10.264, 2.188, 17.563], [9.885, 8.31, 15.005], [7.15, 10.757, 18.686]]}, "run_times": ["melt and quench of 2 cells with the learned potential PET-MAD, 64 runs (164 atoms): 2,063 to 4,478 s each on 4 vCPUs (AMD EPYC, Intel Xeon).", "r²SCAN relaxation, 128 runs (164 atoms): 134 to 1,118 s each on 16 vCPUs (AMD EPYC, Intel Xeon).", "HSE06 single point, 4 runs (164 atoms): 460 to 933 s each on 16 vCPUs (AMD EPYC, Intel Xeon)."]}